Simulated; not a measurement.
{"formula": "NdCuGe2", "space_group": "Cmcm", "property": "surface energy and work function", "of": {"face": "(1 3 1)", "termination": "Cu, with Ge at 0.38 Å beneath it as cut"}, "method": {"name": "r²SCAN on a slab", "program": "our DFT code", "known_error": "In our r²SCAN tests, work functions were 0.2 eV too low on average and up to 0.7 (37 faces of 16 crystals), and five elements' mean surface energies within 21% of measurement; compounds' are untested."}, "notes": ["The surface stress is rough: in our test on one face of a metal, it went from 0.8 to 1.9 N/m with the mesh and the thickness.", "The cut breaks 17.2 Nd–Ge (3.19 to 3.31 Å), 6.9 Cu–Ge (2.46 to 2.48 Å), 6.9 Nd–Cu (3.24 Å) and 1.7 Ge–Ge (2.49 Å) bonds per nm², for the two new faces together.", "The slab is bare and stoichiometric. A learned potential (PET-OMat) chose its cut and starting positions, from which r²SCAN relaxed it. A reconstruction may have been missed, and no other thickness was tried.", "The remaining notes are on the crystal's structure and ground state.", "Nd is calculated as trivalent, with its 4f electrons held in the core, so their moment and levels are left out. Its PAW file is pslibrary's, regenerated with an added f projector that was set by agreement with VASP."], "structure": {"cell": {"a": 4.266, "b": 17.233, "c": 4.193}, "sites": [["Nd", "4c", 0, 0.1042, 0.25], ["Cu", "4c", 0, 0.324, 0.25], ["Ge", "4c", 0, 0.4609, 0.25], ["Ge", "4c", 0, 0.7509, 0.25]], "relaxed_in": "r²SCAN", "starting_structure": "a calculated one from the Materials Project", "slab": {"atoms": 32, "thickness_A": 10.6, "surface_cell": {"a": 5.98, "b": 9.82, "gamma": 81.7}}}, "values": {"surface_energy_J_per_m2": 0.87, "work_function_eV": 3.98, "tensile_surface_stress_averaged_over_directions_N_per_m": 2.1, "outer_atoms_move_out_from_slab_middle_A": {"Cu": -0.38}}, "ground_state": {"method": "r²SCAN", "program": "our DFT code", "energy_above_hull_meV_per_atom": 7, "magnetic_order_without_4f_moments": "none"}, "run_times": {"this_property": ["The learned potential PET-OMat, first guess at the structure, which DFT may not use (8 atoms): 8 s on 4 vCPUs (AMD EPYC).", "The learned potential PET-OMat, screening and relaxations of candidate slabs, 3 runs (at most 112 atoms): from 23 s (1 face) to 2.5 min (13 faces) on 16 vCPUs (AMD EPYC), summing to 3.6 min.", "Our DFT code, r²SCAN relaxation in a fixed cell, 3 runs (cell with vacuum): from 24 s (16 atoms, 81 k-points, 5 steps) to 75 s (32 atoms, 28 k-points, 6 steps) on 16 vCPUs (AMD EPYC), summing to 2.5 min.", "Our DFT code, r²SCAN single point, 6 runs: from 21 s (8 atoms, 1,352 k-points) to 88 s (32 atoms, 60 k-points, cell with vacuum) on 16 vCPUs (AMD EPYC), summing to 4.5 min.", "Together these used 2.8 vCPU-hours.", "These runs were for 3 cuts of its faces together."]}}